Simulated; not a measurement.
{"formula": "Ag2MgAlTe4", "space_group": "I-4", "property": "electric field gradients and quadrupole couplings", "method": {"name": "r²SCAN+rVV10", "program": "dft", "known_error": "In our tests on 74 crystals, 83 quadrupole couplings of various elements lay typically 10% from the measured ones, and within 25% four times in five, though small ones can be far off."}, "notes": ["The gradients are for atoms at rest. Vzz is the tensor's principal value of largest size. A coupling is the size of eQVzz/h, for the isotope's tabulated quadrupole moment Q (Stone, IAEA, INDC(NDS)-0833, 2021). A site's number counts its element's sites in the structure's order.", "Spin–orbit coupling is left out, which can move the gradients at and beside Te. In our tests it moved some heavy elements' by next to nothing, and Bi's in Bi₂Se₃ by over half."], "caution": "Some of these results are doubtful; see the notes after them.", "structure": {"cell": {"a": 6.362, "c": 12.329}, "sites": [["Ag", "2a", 0, 0, 0], ["Ag", "2c", 0, 0.5, 0.25], ["Mg", "2b", 0, 0, 0.5], ["Al", "2d", 0, 0.5, 0.75], ["Te", "8g", 0.2382, 0.2577, 0.8703]], "relaxed_in": "r²SCAN+rVV10", "starting_structure": "a calculated one from the Alexandria database"}, "values": {"sites": {"Ag1": {"Vzz_1e21_V_per_m2": -0.84, "asymmetry": 0.0}, "Ag2": {"Vzz_1e21_V_per_m2": 2.84, "asymmetry": 0.0}, "Mg": {"Vzz_1e21_V_per_m2": -0.14, "asymmetry": 0.0, "isotope": "25Mg", "quadrupole_coupling_size_MHz": 0.69, "highest_NQR_line_MHz": 0.207}, "Al": {"Vzz_1e21_V_per_m2": 0.1, "asymmetry": 0.0, "Vzz_axis": "along c", "isotope": "27Al", "quadrupole_coupling_size_MHz": 0.338, "highest_NQR_line_MHz": 0.101}, "Te": {"Vzz_1e21_V_per_m2": 14.3, "asymmetry": 0.8}}}, "ground_state": {"method": "r²SCAN+rVV10", "program": "dft", "energy_above_hull_meV_per_atom": 80, "magnetic_order": "none"}, "notes_on_the_results": {"notes": ["By Löwdin's projections, Al's p orbital along the axis of Vzz holds 0.62 electrons, and the two across it 0.61 each on average. These counts move charge from anions to cations, so they compare only between sites with like neighbours, and to about 0.03 electron. In our tests an imbalance of under 0.2 electron followed the gradient poorly.", "At Ag1, Ag2, Mg and Te, a coarser mesh of k-points may change the gradient by up to a quarter, or by 0.04 × 10²¹ V/m² where it is small."]}, "run_times": {"this_property": ["r²SCAN+rVV10 single point with electric field gradients, 2 runs (8 atoms): 24 s (800 k-points) and 32 s (1,600 k-points) on 16 vCPUs (AMD EPYC).", "r²SCAN+rVV10 single point (8 atoms, 432 k-points): 21 s on 16 vCPUs (AMD EPYC).", "Together these used 21 vCPU-minutes."]}}